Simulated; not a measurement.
{"formula": "Al2SiS", "space_group": "I-42d", "property": "Raman spectrum", "method": {"name": "harmonic modes at Γ, from force constants, Born charges and Raman tensors by perturbation theory in r²SCAN, with Placzek's formula for a powder's areas at 532 nm and 300 K, off resonance", "program": "The DFT code, with our own scripts for the modes, their symmetries and their areas", "known_error": "In our tests on 40 insulators, half of 110 measured Raman lines were met within 1.4%, and nine in ten within 7%; the line of largest area was the one that is measured strongest in 8 of 10 crystals (whose spectra we took from memory), and no efficiency was set against a measured one."}, "notes": ["Strongest means of largest area. Widths aren't calculated, and a narrow line may stand taller.", "Only a few kinds of bond are examined in naming a mode's motion, so it may also stretch others.", "Stability away from Γ wasn't calculated.", "The remaining notes are on the crystal's structure and ground state.", "The gap in r²SCAN is typically 20 to 30% too narrow, by our tests."], "caution": "Some of these results are doubtful; see the notes after them.", "values": {"lines_allowed_by_symmetry": 13, "strongest_line_cm-1": 325, "strongest_line_percent_of_area": 71, "strongest_line_efficiency_1e-9_per_cm_per_sr": 5100, "total_efficiency_1e-9_per_cm_per_sr": 7100, "lines": [{"frequency_cm-1": 129, "symmetry": "E", "area_percent_of_strongest": "<1", "kinetic_energy_and_motion": "Al 58%, Si 24%, S 17%"}, {"frequency_cm-1": 157, "symmetry": "E", "area_percent_of_strongest": 18, "kinetic_energy_and_motion": "Al 68%, Si 22%"}, {"frequency_cm-1": 179, "symmetry": "B1", "area_percent_of_strongest": 3, "kinetic_energy_and_motion": "Al 57%, Si 26%, S 17%"}, {"frequency_cm-1": 184, "symmetry": "B2", "area_percent_of_strongest": "<1", "kinetic_energy_and_motion": "Al 56%, Si 27%, S 17%"}, {"frequency_cm-1": 273, "symmetry": "B1", "area_percent_of_strongest": "<1", "kinetic_energy_and_motion": "S 83%; stretches Al–S"}, {"frequency_cm-1": 275, "symmetry": "E", "area_percent_of_strongest": "<1", "kinetic_energy_and_motion": "S 77%, Si 15%; stretches Al–S"}, {"frequency_cm-1": 295, "symmetry": "B2", "area_percent_of_strongest": "<1", "kinetic_energy_and_motion": "S 55%, Al 44%; stretches Al–S"}, {"frequency_cm-1": 312, "symmetry": "E", "area_percent_of_strongest": 3, "kinetic_energy_and_motion": "S 65%, Al 31%; stretches Al–S"}, {"frequency_cm-1": 325, "symmetry": "A1", "area_percent_of_strongest": 100, "kinetic_energy_and_motion": "Al 100%"}, {"frequency_cm-1": 409, "symmetry": "E", "area_percent_of_strongest": "<1", "kinetic_energy_and_motion": "Si 58%, Al 39%; stretches Al–Si"}, {"frequency_cm-1": 411, "symmetry": "B1", "area_percent_of_strongest": 2, "kinetic_energy_and_motion": "Si 69%, Al 31%; stretches Al–Si"}, {"frequency_cm-1": 467, "symmetry": "E", "area_percent_of_strongest": 9, "kinetic_energy_and_motion": "Si 52%, Al 48%; stretches Al–Si"}, {"frequency_cm-1": 477, "symmetry": "B2", "area_percent_of_strongest": 2, "kinetic_energy_and_motion": "Al 52%, Si 47%; stretches Al–Si"}], "optical_modes_by_where_symmetry_allows_them": {"Raman": "A1 + 3B1", "Raman and infrared": "3B2 + 6E", "neither Raman nor infrared": "2A2"}, "mean_electronic_permittivity": 8.7}, "structure": {"cell": {"a": 5.545, "c": 11.265}, "sites": [["Al", "8d", 0.2469, 0.25, 0.125], ["Si", "4a", 0, 0, 0], ["S", "4b", 0, 0, 0.5]], "relaxed_in": "r²SCAN", "starting_structure": "a calculated one from the Alexandria database"}, "ground_state": {"method": "r²SCAN", "program": "dft", "energy_above_hull_meV_per_atom": 77, "magnetic_order": "none"}, "notes_on_the_results": {"notes": ["In the vibration at 325 cm⁻¹, with the largest move of an atom taken as 0.1 Å, the first-order changes of length include +0.06 Å for Al–Si (2.40 Å long) and −0.06 Å for Al–S (2.42 Å long).", "With a least direct gap of only 1.81 eV in r²SCAN, the Raman strengths are rough, and in our test a gap of 1.2 eV gave ZnO the wrong strongest line. They grow fast as a gap narrows, so any error in the gap shows in them, and a laser of 2.33 eV that is near the real gap, or above it, gives other strengths, by resonance.", "Polar modes are given at their transverse frequencies, with only the Raman area that is scattered within about 15 cm⁻¹ of those. Their longitudinal and oblique waves scatter at other frequencies, up to 501 cm⁻¹, and are left out of the lines, the total and the shares."]}, "run_times": {"this_property": ["r²SCAN DFPT Γ-point phonons, permittivity and Born charges with their ground state (8 atoms, 5×5×5 k-mesh, further k-points of its own for the field's response): 18 s on 16 vCPUs (AMD EPYC).", "r²SCAN DFPT Raman tensors and χ⁽²⁾ with their ground state (8 atoms, 4×4×4 k-mesh, 8×8×8 k-mesh for the density and further k-points of its own for the field's response): 75 s on 16 vCPUs (AMD EPYC).", "Together these used 25 vCPU-minutes."]}}